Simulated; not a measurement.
{"formula": "GdTaO4", "space_group": "C2/c", "property": "thermal expansion", "method": {"name": "the quasi-harmonic approximation to first order (Grüneisen's relation), by finite displacements in r²SCAN", "program": "The DFT code for the forces and stresses, with our own scripts for the phonons and their sums", "known_error": "In our test of r²SCAN on 31 insulators without moments, mostly simple and all bonded in three dimensions, the mean coefficient near 300 K was typically 9% from the measured one, and nine in ten were within 20%, while the seven whose axes were compared, all uniaxial, were typically 1 × 10⁻⁶/K off along an axis and 4 at worst, which a crystal that expands more may exceed."}, "notes": ["The phonons are frozen waves at 4 special wavevectors, in supercells of up to 24 atoms, with the crystal pulled and pushed by up to 0.8%.", "The modes and the stiffness are kept as at 0 K, so above 300 K a real crystal's coefficient usually rises further than these do.", "The full quasi-harmonic approximation, which lets the crystal soften as it swells, tends to overshoot in insulators. Here the full approximation takes each frequency as a straight line in the strain. In our test on seven cubic crystals, a fifth to a third of its rise over the first-order value came from that simplification.", "The listed modes are at the volume of 0 K, and their Grüneisen parameters are for pressure from all sides. A single mode's is less sure than a group's, above all at a low frequency.", "Left out are defects, melting and other changes of phase, and any anharmonicity beyond the modes' shift with strain.", "The spins are held in their order of 0 K at every temperature, so the change of volume as that order is lost, as in Invar, is left out too, as is their heat capacity.", "Heat's excitation of an ion's low-lying d or f levels isn't calculated, so where such levels are unequally filled the axes can be far off.", "A mean coefficient is over the directions, and at one temperature unless a range is named. The bulk moduli are Reuss's bound. Those at 0 and 300 K are the static lattice's at those temperatures' volumes, so they have only the softening that comes from swelling. The modes are grouped by frequency, and their Grüneisen parameters are weighted by heat capacity. Those, the thermal pressures and any compliances are at the volume of 0 K with zero-point motion, and the mean coefficient is the thermal pressure over three times the modulus there.", "Wavevectors q are in the reciprocal axes of the conventional cell. After ≡ comes the shortest equivalent one.", "The values leave out spin–orbit coupling.", "The remaining notes are on the crystal's structure and ground state.", "In a wide-gap oxide of Ti, V, Nb, Ta, Mo or W, the gap in r²SCAN is typically 0 to 15% below the measured edge of absorption, by our tests.", "r²SCAN can choose the wrong magnetic order, or give one to a crystal that really has none."], "caution": "Some of these results are doubtful; see the notes after them.", "values": {"mean_linear_expansion_at_300_K_1e-6_per_K": 8.3, "expansion_by_axis_at_300_K_1e-6_per_K": {"a": 17.9, "b": 10.6, "c": 9.4}, "principal_expansions_at_300_K_1e-6_per_K": [-4.2, 10.6, 18.6], "mean_linear_expansion_by_temperature_1e-6_per_K": {"100 K": 4.4, "200 K": 7.1, "300 K": 8.3, "400 K": 8.9, "500 K": 9.3, "700 K": 9.6, "1000 K": 9.8, "1300 K": null}, "mean_linear_expansion_from_300_to_1000_K_1e-6_per_K": 9.4, "fully_quasi_harmonic_expansion_at_300_K_1e-6_per_K": 9.0, "mean_gruneisen_parameter_at_300_K": 1.52, "mean_frequency_by_third_of_the_modes_cm-1": {"lowest": 126, "middle": 312, "highest": 617}, "gruneisen_parameter_by_third_of_the_modes": {"lowest": 2.0, "middle": 1.3, "highest": 0.9}, "part_of_mean_expansion_by_third_of_the_modes_1e-6_per_K": {"lowest": 4.6, "middle": 2.6, "highest": 1.1}, "thermal_pressure_at_300_K_MPa_per_K": 3.8, "zero_point_swelling_percent_of_volume": 0.59, "volume_at_300_K_Å3_per_atom": 12.77, "density_at_300_K_g_per_cm3": 8.72, "static_bulk_modulus_GPa": 156, "bulk_modulus_at_0_K_GPa": 152, "bulk_modulus_at_300_K_GPa": 148, "heat_capacity_at_constant_pressure_at_300_K_J_per_K_mol_atoms": 19.4, "specific_heat_at_300_K_J_per_g_K": 0.29, "calculated_wavevectors": [{"at": "q = (1, 0, 0) ≡ (0, 1, 0)", "percent_of_zone": 25.0, "modes_as_cm-1_and_gruneisen_parameter": [[62, 4.6], [68, 1.5], [84, 1.3], [94, 1.6], [95, 2.0], [128, 3.1], [129, 3.1], [132, 2.6], [144, 3.8], [147, 0.9], [148, 1.7], [173, 2.05], [191, 2.86], [208, -0.95], [239, 1.5], [259, 1.65], [269, 1.88], [286, 2.02], [311, -0.09], [339, 1.08], [390, 1.64], [405, 1.58], [408, 1.1], [420, 1.46], [428, 1.04], [436, 1.46], [479, 1.42], [509, 1.21], [546, 0.54], [648, 0.87], [654, 0.74], [683, 0.75], [688, 0.58], [703, 0.58], [816, 0.55], [824, 0.59]]}, {"at": "q = (1/2, 1/2, 0)", "percent_of_zone": 25.0, "modes_as_cm-1_and_gruneisen_parameter": [[70, 3.4], [83, 1.5], [102, 1.0], [103, 1.8], [111, 1.6], [131, 2.4], [135, 2.0], [142, 1.7], [149, 2.6], [168, 2.7], [176, 1.11], [181, 1.95], [192, 2.83], [221, 0.45], [225, 1.11], [270, 2.17], [271, 0.48], [304, 1.42], [313, 1.99], [337, 0.92], [368, 1.47], [368, 1.43], [405, 1.64], [417, 1.09], [435, 1.18], [445, 1.43], [467, 1.09], [484, 1.29], [610, 0.68], [629, 0.53], [631, 0.94], [635, 0.75], [707, 0.64], [749, 0.53], [808, 0.54], [813, 0.56]]}, {"at": "q = (1/2, 1/2, 1/2)", "percent_of_zone": 25.0, "modes_as_cm-1_and_gruneisen_parameter": [[71, 1.3], [90, 2.5], [92, 1.7], [109, 1.9], [118, 1.7], [125, 1.3], [141, 1.6], [148, 1.7], [153, 2.1], [161, 2.6], [168, 1.8], [171, 1.83], [227, -0.08], [235, 2.11], [253, 0.19], [267, 2.44], [304, 1.16], [314, 1.61], [318, 1.81], [339, 1.53], [359, 1.18], [368, 1.11], [378, 1.33], [424, 1.28], [444, 1.12], [451, 1.45], [467, 1.33], [479, 1.38], [593, 0.72], [601, 0.72], [646, 0.67], [649, 0.75], [671, 0.64], [787, 0.58], [793, 0.49], [827, 0.57]]}, {"at": "q = (1, 0, 1/2)", "percent_of_zone": 25.0, "modes_as_cm-1_and_gruneisen_parameter": [[82, 1.5], [82, 1.5], [97, 1.6], [97, 1.6], [116, 0.6], [116, 0.6], [122, 2.5], [122, 2.5], [172, 1.45], [172, 1.45], [194, 2.44], [194, 2.44], [227, 0.32], [227, 0.32], [243, 1.96], [243, 1.96], [322, 1.92], [322, 1.92], [344, 1.88], [344, 1.88], [352, 1.23], [352, 1.23], [406, 1.05], [406, 1.05], [453, 1.3], [453, 1.3], [469, 1.22], [469, 1.22], [598, 0.74], [598, 0.74], [639, 0.65], [639, 0.65], [720, 0.65], [720, 0.65], [810, 0.52], [810, 0.52]]}]}, "measured": ["Measured on GdTaO4 (P2/c): volume 12.61 Å³/atom (diffraction)."], "structure": {"cell": {"a": 7.053, "b": 11.089, "c": 5.087, "beta": 130.35}, "sites": [["Gd", "4e", 0, 0.1317, 0.25], ["Ta", "4e", 0, 0.6006, 0.25], ["O", "8f", 0.1547, 0.2916, 0.6608], ["O", "8f", 0.2394, 0.4685, 0.2074]], "relaxed_in": "r²SCAN", "starting_structure": "a calculated one from the Materials Project"}, "ground_state": {"method": "r²SCAN", "program": "dft", "energy_above_hull_meV_per_atom": 0, "magnetic_order": "antiferromagnetic"}, "notes_on_the_results": {"notes": ["As a check, a set that samples the zone more coarsely (3 special wavevectors, in supercells of up to 24 atoms) gives a mean coefficient of 8.1 × 10⁻⁶/K and a mean Grüneisen parameter of 1.46, both at 300 K. In one direction the two sets' coefficients differ by up to 2.1 × 10⁻⁶/K. Both sets were chosen from the lattice alone, since none of the learned potentials could guide the choice.", "By 1300 K its length in one direction has changed by over 1.7%, beyond which this first-order theory isn't trusted. At face value, and if the crystal stays solid, its mean coefficient is 9.8 × 10⁻⁶/K at 1300 K, which isn't counted as a result.", "In the coarser set of wavevectors, the Grüneisen parameters of the groups of modes differ by up to 0.15, and their mean frequencies by up to 3%.", "Modes with a negative Grüneisen parameter cancel under 1% of what the rest adds to the mean coefficient. In the coarser set that share is 0%.", "In so low a symmetry the expansion's principal directions needn't be the cell's axes. That of the lowest coefficient lies at 80° to a, 90° to b and 51° to c, and that of the highest at 10° to a, 90° to b and 39° to c. At the rate that holds at 300 K, β changes by +0.87° for each 1000 K.", "In DFT the crystal has no imaginary mode at the wavevectors that were calculated for these numbers, at the volume that it has at rest. But in the learned potential PET-OMat, which relaxes the structure in place of DFT, the crystal has an imaginary mode of 38i cm⁻¹ at rest or under a slight strain. None of the distortions that DFT tried, which a separate search in learned potentials chose and which were frozen in with nothing relaxed, lowers its energy by as much as 0.3 meV per atom. If it has a very soft mode after all, so few wavevectors miss what that adds.", "A separate calculation of its harmonic spectrum, by frozen waves, found no imaginary mode at its own wavevectors."]}, "run_times": {"this_property": ["The learned potential PET-OMat, relaxation, and quasi-harmonic phonons in supercells (12-atom unit cell): 2.4 min on 4 vCPUs (AMD EPYC).", "The learned potential PET-OMat, search for soft phonons and shears in small supercells, with nothing relaxed (12-atom unit cell, 6 irreducible q-points): 29 s on 4 vCPUs (AMD EPYC).", "The learned potential PET-MAD, search for soft phonons and shears in small supercells, with nothing relaxed (12-atom unit cell, 6 irreducible q-points): 35 s on 4 vCPUs (AMD EPYC).", "r²SCAN single point, 517 runs (spin-polarised): from 12 s (24 atoms, 32 k-points) to 54 s (24 atoms, 144 k-points) on 16 vCPUs, summing to 3.7 h.", "r²SCAN single point, 48 runs (12 atoms, 144 k-points, spin-polarised): 42 to 63 s each on 4 vCPUs (AMD EPYC), summing to 41 min.", "Together these used 62 vCPU-hours."]}}